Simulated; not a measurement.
{"formula": "MgCd3S4", "space_group": "P-43m", "property": "point defect", "of": {"defect": "interstitial Cd"}, "method": {"name": "r²SCAN+rVV10 supercell at one k-point, searched from several starting structures in PBEsol, corrected for its size, and set against HSE06's band edges", "program": "VASP 6.6.1, with our DFT code for the band edges and the permittivity, and pydefect 0.10.1 for the correction", "known_error": "This sort of defect wasn't checked systematically, but donors' levels deeper than 0.1 eV were 0.4 eV from measured ones on average, and anion vacancies' 0.6 eV; formation energies were 0.5 eV off for Schottky and Frenkel pairs, nearly all in halides, and a like calculation of neutral oxygen vacancies was 0.8 eV off."}, "notes": ["Charges from +2 to 0 were calculated, in a supercell of 48 atoms whose images lie 10.0 Å apart. There, at one mean-value k-point, away from Γ, VASP relaxed 16 defect structures with PBEsol, and then, with r²SCAN+rVV10, the best at each charge that the defect held. A relaxation stops, often at its first step in the second functional, once it is predicted to gain under 4 meV more in the first or 8 meV in the second, and that gain is counted. One that runs out of steps may have up to 50 meV left. The size correction (after Kumagai and Oba) uses a static permittivity of 8.1.", "Only its likeliest places were calculated, so a lower one may have been missed. Only the nearest neighbours are listed, so longer bonds may be left out. HSE06 often makes so wide a gap too narrow, by a few tenths of an eV or, in the widest, by over 2 eV, so levels may lie further from one edge or both than is given, and one just inside the true gap may be missed. The edges' error also passes into the formation energies of charged states, and of those with a shallow or localised carrier.", "Each charge's spin was chosen at a k-point that splits degenerate levels, and in PBEsol unless another came close there, so a higher one may be the true one.", "The remaining notes are on the crystal's structure and ground state.", "The gap in r²SCAN+rVV10 is typically 20 to 30% too narrow, by our tests."], "values": {"host_band_gap_eV": 2.7, "stable_charges": [2, 1, 0], "further_charges_may_be_stable": true, "transition_levels": [{"charges": "+2/+1", "above_valence_band_eV": 2.53, "below_conduction_band_eV": 0.17, "kind": "shallow donor"}, {"charges": "+1/0", "above_valence_band_eV": 2.64, "below_conduction_band_eV": 0.06}], "formation_energy_with_fermi_level_at_valence_band_top_eV": {"+2": -2.06, "+1": 0.47, "0": 3.11}, "formation_energy_with_fermi_level_in_mid_gap_eV": 0.64, "growth_for_these_energies": {"favours_the_defect": "most", "chemical_potentials_from_elements_at_0_K_eV": {"Cd": 0.0}, "in_equilibrium_with": ["the phases into which the crystal would decompose, in its place", "elemental Cd"]}, "opposite_growth": {"chemical_potentials_from_elements_at_0_K_eV": {"Cd": -1.56}, "in_equilibrium_with": ["the phases into which the crystal would decompose, in its place", "solid CdS from the Materials Project", "solid MgS from the Materials Project", "solid MgS₂ (structure by analogy)"], "adds_to_formation_energy_eV": 1.56}}, "structure": {"cell": {"a": 5.798}, "sites": [["Mg", "1a", 0, 0, 0], ["Cd", "3c", 0, 0.5, 0.5], ["S", "4e", 0.2435, 0.2435, 0.2435]], "relaxed_in": "r²SCAN+rVV10", "starting_structure": "a calculated one from the Alexandria database"}, "ground_state": {"method": "r²SCAN+rVV10", "program": "our DFT code", "energy_above_hull_meV_per_atom": 17, "magnetic_order": "none"}, "notes_on_the_results": {"notes": ["Aligned by the mean electrostatic potential, HSE06's valence-band top lies 0.38 eV below r²SCAN+rVV10's, and its conduction-band bottom 0.22 eV above r²SCAN+rVV10's, whose gap is 2.09 eV with the supercell's settings. Unless it is said below, a deep level stays put while those edges move, so its depth changes by that edge's shift.", "The level (+2/+1) is shallow: no deeper state of its electron was found by a search that began in PBEsol, and a hydrogen-like model with a calculated band mass of 0.2 free-electron masses binds it by roughly 0.17 eV.", "At a charge of +2, it has 4 S at 2.48 to 2.66 Å, and one Mg atom has moved 2.9 Å away from it. At a charge of 0, it has 4 S at 2.85 Å and 6 Cd at 2.90 to 2.95 Å.", "These energies put the crystal 17 meV per atom above its competing phases of other formulas, which is within the functional's error, so it is taken as level with them, which narrows the chemical potentials' range or fixes them.", "No run was made at a negative charge, since the search stops where PBEsol shows no level of the defect's own for more electrons, so such a state isn't ruled out. At charges of +2 and 0, seven of the structures began with this Cd exchanged with a nearby Mg, or in a further void, between cations. Low-lying results were relaxed at neighbouring charges too. The promising ones were relaxed with r²SCAN+rVV10 too, and were to count only where they lay over 0.05 eV below the best other structure. In VASP's runs with r²SCAN+rVV10, those led to a lower structure than the rest of the search did, by 0.45 eV at +2. At +2 this Cd has taken the place of one Mg, and lies 0.26 Å from that site. So the defect is there really Cd on Mg's site, with an interstitial Mg 3.12 Å away. At +2 that Mg has 4 S at 2.41 Å. No barrier between the forms was calculated, so a higher one may persist, with other levels. With a shallow or a trapped carrier, the defect keeps the form that it has at the charge which binds that carrier. Not every stable charge has that form, and a level between two forms holds only in equilibrium, since the atoms have to change places. The distortions that might trap a carrier at +2 were sought only on the Cd and the atoms nearest it, which needn't include the displaced Mg. Once this Cd has the site of one Mg, and that atom lies about 4.5 Å away or more, the two are taken as separate defects, and aren't counted here. Those may together cost less.", "Where this defect's charge is +2, an atom has left its site, or a carrier lies some way off, so the defect has no clear centre. The size correction's point charge is then put at whichever of several places, among the defect's parts, makes the correction largest. One point charge describes so extended a defect only roughly, so that energy and its levels are less sure.", "With the Fermi level less than 1.03 eV above the valence-band top its energy is below zero, so it would form until it had pushed the Fermi level back."]}, "run_times": {"this_property": ["Our DFT code, r²SCAN single point, 2 runs (8 atoms): 6 s (54 k-points) and 8 s (256 k-points) on 4 vCPUs (AMD EPYC).", "Our DFT code, r²SCAN single point with band energies, 3 runs (8 atoms): from 7 s (54 k-points, bands at 2 k-points) to 9 s (54 k-points, bands at 19 k-points) on 4 vCPUs (AMD EPYC), summing to 24 s.", "Our DFT code, HSE06 single point (8 atoms, 54 k-points): 14 s on 16 vCPUs (AMD EPYC).", "Our DFT code, r²SCAN DFPT Γ-point phonons, permittivity and Born charges with their ground state (8 atoms, 5×5×5 k-mesh, further k-points of its own for the field's response): 25 s on 16 vCPUs (AMD EPYC).", "pydefect, finite-size charge corrections, 14 runs: 1 to 4 s each on 4 vCPUs, summing to 40 s.", "Its runs, timed or not, include those on the perfect crystal, and any on an element, but not those behind its hull of competing phases."]}}